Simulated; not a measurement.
{"series": "Core levels after adsorption of Ru(EtCp)(dmpd) on the close-packed faces of bare metals", "what_changes": "the metal", "about": "These values are gathered from the members' own records, and the series may have further members that aren't given here. A pair of members is compared in the methods that have both. The methods disagree on it if two put it in opposite orders, each by more than any stated margin, and it's otherwise too close to tell if one is within that margin. Signs are counted likewise. A percentage is null where the mean size is within the margin. Agreement between methods doesn't show that they're right.", "quantities": [{"quantity": "Ru 3d5/2 binding energy from the Fermi level, in eV", "methods_and_checks": ["Plane-wave PAW DFT in VASP 6.6.1, as the difference of total energies with and without a core hole, corrected on a surface for the hole's periodic images. Each functional takes the same structure, which r²SCAN+rVV10 in our DFT code relaxed, mostly from a learned potential's proposal. Each element's binding energies are tied to one measured line, so the functionals' agreement on their size shows little, and it's their changes between members that test them. The runs have a frozen core, and on our test molecules r²SCAN's 2p shifts of Al, Si, P and S were on average 6 to 7% larger than all-electron PySCF's, by up to 0.6 eV, and some metals' were off by as large a share or more. A small shift whose initial- and final-state parts nearly cancel can be off by a larger one. A member with unlike atoms of an element gives the sort that its note names. Unless the quantity names an element, that atom can be of another element from one member to the next, as the one that binds comes first. Outside metals each face has its own zero, its vacuum level, so a change of binding energy between faces includes that of their potentials, and spectra wouldn't show it as it stands. Members can differ in their site and coverage, and their own records have the known errors."], "members": [{"member": "bare Mo(110)", "note": "3d5/2 of Ru in Ru(EtCp)(dmpd), bonded to 7 C, and to 3 Mo of the surface; its own record has a doubt; its sort is unchecked against measurements", "r²SCAN": 279.9, "RPBE": 279.89, "PBEsol": 279.88}, {"member": "bare Ru(0001)", "note": "3d5/2 of Ru in Ru(EtCp)(dmpd), bonded to 6 C, and to 3 Ru of the surface; its own record has a doubt; its sort is unchecked against measurements", "r²SCAN": 279.77, "RPBE": 279.77, "PBEsol": 279.74}, {"member": "bare W(110)", "note": "3d5/2 of Ru in Ru(EtCp)(dmpd), bonded to 7 C, and to 3 W of the surface; its own record has a doubt; its sort is unchecked against measurements", "r²SCAN": 279.94, "RPBE": 279.93, "PBEsol": 279.93}], "agreement": {"margin": 0.1, "all methods": {"on_each_member's_sign": {"agree": 3, "disagree": 0}, "on_each_pair's_order": {"agree": 2, "disagree": 0, "too_close_to_tell": 1}}, "RPBE against r²SCAN": {"on_each_member's_sign": {"agree": 3, "disagree": 0}, "on_each_pair's_order": {"agree": 2, "disagree": 0, "too_close_to_tell": 1}, "mean_difference": -0.00667, "mean_absolute_difference_as_percent_of_the_mean_size": 0.0, "mean_absolute_difference_in_changes_between_members_as_percent_of_their_mean_size": 5.9}, "PBEsol against r²SCAN": {"on_each_member's_sign": {"agree": 3, "disagree": 0}, "on_each_pair's_order": {"agree": 2, "disagree": 0, "too_close_to_tell": 1}, "mean_difference": -0.02, "mean_absolute_difference_as_percent_of_the_mean_size": 0.0, "mean_absolute_difference_in_changes_between_members_as_percent_of_their_mean_size": 11.8}}}, {"quantity": "shift from free Ru(EtCp)(dmpd)'s Ru bonded to 10 C, in eV", "methods_and_checks": ["Plane-wave PAW DFT in VASP 6.6.1, as the difference of total energies with and without a core hole, corrected on a surface for the hole's periodic images. Each functional takes the same structure, which r²SCAN+rVV10 in our DFT code relaxed, mostly from a learned potential's proposal. Each element's binding energies are tied to one measured line, so the functionals' agreement on their size shows little, and it's their changes between members that test them. The runs have a frozen core, and on our test molecules r²SCAN's 2p shifts of Al, Si, P and S were on average 6 to 7% larger than all-electron PySCF's, by up to 0.6 eV, and some metals' were off by as large a share or more. A small shift whose initial- and final-state parts nearly cancel can be off by a larger one. A member with unlike atoms of an element gives the sort that its note names. Unless the quantity names an element, that atom can be of another element from one member to the next, as the one that binds comes first. Outside metals each face has its own zero, its vacuum level, so a change of binding energy between faces includes that of their potentials, and spectra wouldn't show it as it stands. Members can differ in their site and coverage, and their own records have the known errors."], "members": [{"member": "bare Mo(110)", "note": "3d5/2 of Ru in Ru(EtCp)(dmpd), bonded to 7 C, and to 3 Mo of the surface; counted from free Ru(EtCp)(dmpd)'s Ru bonded to 10 C; its own record has a doubt; its sort is unchecked against measurements", "r²SCAN": -1.08, "RPBE": -1.17, "PBEsol": -0.91}, {"member": "bare Ru(0001)", "note": "3d5/2 of Ru in Ru(EtCp)(dmpd), bonded to 6 C, and to 3 Ru of the surface; counted from free Ru(EtCp)(dmpd)'s Ru bonded to 10 C; its own record has a doubt; its sort is unchecked against measurements", "r²SCAN": -0.79, "RPBE": -0.86, "PBEsol": -0.62}, {"member": "bare W(110)", "note": "3d5/2 of Ru in Ru(EtCp)(dmpd), bonded to 7 C, and to 3 W of the surface; counted from free Ru(EtCp)(dmpd)'s Ru bonded to 10 C; its own record has a doubt; its sort is unchecked against measurements", "r²SCAN": -0.76, "RPBE": -0.89, "PBEsol": -0.69}], "agreement": {"margin": 0.1, "all methods": {"on_each_member's_sign": {"agree": 3, "disagree": 0}, "on_each_pair's_order": {"agree": 2, "disagree": 0, "too_close_to_tell": 1}}, "RPBE against r²SCAN": {"on_each_member's_sign": {"agree": 3, "disagree": 0}, "on_each_pair's_order": {"agree": 2, "disagree": 0, "too_close_to_tell": 1}, "mean_difference": -0.0967, "mean_absolute_difference_as_percent_of_the_mean_size": 11.0, "mean_absolute_difference_in_changes_between_members_as_percent_of_their_mean_size": 18.8}, "PBEsol against r²SCAN": {"on_each_member's_sign": {"agree": 3, "disagree": 0}, "on_each_pair's_order": {"agree": 2, "disagree": 0, "too_close_to_tell": 1}, "mean_difference": 0.137, "mean_absolute_difference_as_percent_of_the_mean_size": 15.6, "mean_absolute_difference_in_changes_between_members_as_percent_of_their_mean_size": 31.2}}}, {"quantity": "C 1s binding energy from the Fermi level, in eV", "methods_and_checks": ["Plane-wave PAW DFT in VASP 6.6.1, as the difference of total energies with and without a core hole, corrected on a surface for the hole's periodic images. Each functional takes the same structure, which r²SCAN+rVV10 in our DFT code relaxed, mostly from a learned potential's proposal. Each element's binding energies are tied to one measured line, so the functionals' agreement on their size shows little, and it's their changes between members that test them. The runs have a frozen core, and on our test molecules r²SCAN's 2p shifts of Al, Si, P and S were on average 6 to 7% larger than all-electron PySCF's, by up to 0.6 eV, and some metals' were off by as large a share or more. A small shift whose initial- and final-state parts nearly cancel can be off by a larger one. A member with unlike atoms of an element gives the sort that its note names. Unless the quantity names an element, that atom can be of another element from one member to the next, as the one that binds comes first. Outside metals each face has its own zero, its vacuum level, so a change of binding energy between faces includes that of their potentials, and spectra wouldn't show it as it stands. Members can differ in their site and coverage, and their own records have the known errors."], "members": [{"member": "bare Mo(110)", "note": "1s of C in Ru(EtCp)(dmpd), bonded to 2 H and C, and to 3 Mo of the surface; its own record has a doubt; its sort is unchecked against measurements", "r²SCAN": 284.34, "RPBE": 284.38, "PBEsol": 284.48}, {"member": "bare Ru(0001)", "note": "1s of C in Ru(EtCp)(dmpd), bonded to 2 H and C, and to 3 Ru of the surface; its own record has a doubt; its sort is unchecked against measurements", "r²SCAN": 284.77, "RPBE": 284.82, "PBEsol": 284.92}, {"member": "bare W(110)", "note": "1s of C in Ru(EtCp)(dmpd), bonded to 2 H and C, and to 3 W of the surface; its own record has a doubt; its sort is unchecked against measurements", "r²SCAN": 284.47, "RPBE": 284.53, "PBEsol": 284.62}], "agreement": {"margin": 0.1, "all methods": {"on_each_member's_sign": {"agree": 3, "disagree": 0}, "on_each_pair's_order": {"agree": 3, "disagree": 0}}, "RPBE against r²SCAN": {"on_each_member's_sign": {"agree": 3, "disagree": 0}, "on_each_pair's_order": {"agree": 3, "disagree": 0}, "mean_difference": 0.05, "mean_absolute_difference_as_percent_of_the_mean_size": 0.0, "mean_absolute_difference_in_changes_between_members_as_percent_of_their_mean_size": 4.7}, "PBEsol against r²SCAN": {"on_each_member's_sign": {"agree": 3, "disagree": 0}, "on_each_pair's_order": {"agree": 3, "disagree": 0}, "mean_difference": 0.147, "mean_absolute_difference_as_percent_of_the_mean_size": 0.1, "mean_absolute_difference_in_changes_between_members_as_percent_of_their_mean_size": 2.3}}}, {"quantity": "shift from free Ru(EtCp)(dmpd)'s C bonded to 2 H, C and Ru, in eV", "methods_and_checks": ["Plane-wave PAW DFT in VASP 6.6.1, as the difference of total energies with and without a core hole, corrected on a surface for the hole's periodic images. Each functional takes the same structure, which r²SCAN+rVV10 in our DFT code relaxed, mostly from a learned potential's proposal. Each element's binding energies are tied to one measured line, so the functionals' agreement on their size shows little, and it's their changes between members that test them. The runs have a frozen core, and on our test molecules r²SCAN's 2p shifts of Al, Si, P and S were on average 6 to 7% larger than all-electron PySCF's, by up to 0.6 eV, and some metals' were off by as large a share or more. A small shift whose initial- and final-state parts nearly cancel can be off by a larger one. A member with unlike atoms of an element gives the sort that its note names. Unless the quantity names an element, that atom can be of another element from one member to the next, as the one that binds comes first. Outside metals each face has its own zero, its vacuum level, so a change of binding energy between faces includes that of their potentials, and spectra wouldn't show it as it stands. Members can differ in their site and coverage, and their own records have the known errors."], "members": [{"member": "bare Mo(110)", "note": "1s of C in Ru(EtCp)(dmpd), bonded to 2 H and C, and to 3 Mo of the surface; counted from free Ru(EtCp)(dmpd)'s C bonded to 2 H, C and Ru; its own record has a doubt; its sort is unchecked against measurements", "r²SCAN": -0.06, "RPBE": -0.18, "PBEsol": 0.04}, {"member": "bare Ru(0001)", "note": "1s of C in Ru(EtCp)(dmpd), bonded to 2 H and C, and to 3 Ru of the surface; counted from free Ru(EtCp)(dmpd)'s C bonded to 2 H, C and Ru; its own record has a doubt; its sort is unchecked against measurements", "r²SCAN": 0.78, "RPBE": 0.68, "PBEsol": 0.91}, {"member": "bare W(110)", "note": "1s of C in Ru(EtCp)(dmpd), bonded to 2 H and C, and to 3 W of the surface; counted from free Ru(EtCp)(dmpd)'s C bonded to 2 H, C and Ru; its own record has a doubt; its sort is unchecked against measurements", "r²SCAN": 0.36, "RPBE": 0.21, "PBEsol": 0.35}], "agreement": {"margin": 0.1, "all methods": {"on_each_member's_sign": {"agree": 2, "disagree": 0, "too_close_to_tell": 1}, "on_each_pair's_order": {"agree": 3, "disagree": 0}}, "RPBE against r²SCAN": {"on_each_member's_sign": {"agree": 2, "disagree": 0, "too_close_to_tell": 1}, "on_each_pair's_order": {"agree": 3, "disagree": 0}, "mean_difference": -0.123, "mean_absolute_difference_as_percent_of_the_mean_size": 30.8, "mean_absolute_difference_in_changes_between_members_as_percent_of_their_mean_size": 6.0}, "PBEsol against r²SCAN": {"on_each_member's_sign": {"agree": 2, "disagree": 0, "too_close_to_tell": 1}, "on_each_pair's_order": {"agree": 3, "disagree": 0}, "mean_difference": 0.0733, "mean_absolute_difference_as_percent_of_the_mean_size": 20.0, "mean_absolute_difference_in_changes_between_members_as_percent_of_their_mean_size": 16.7}}}, {"quantity": "shift from free Ru(EtCp)(dmpd)'s C bonded to 3 C and Ru, in eV", "methods_and_checks": ["Plane-wave PAW DFT in VASP 6.6.1, as the difference of total energies with and without a core hole, corrected on a surface for the hole's periodic images. Each functional takes the same structure, which r²SCAN+rVV10 in our DFT code relaxed, mostly from a learned potential's proposal. Each element's binding energies are tied to one measured line, so the functionals' agreement on their size shows little, and it's their changes between members that test them. The runs have a frozen core, and on our test molecules r²SCAN's 2p shifts of Al, Si, P and S were on average 6 to 7% larger than all-electron PySCF's, by up to 0.6 eV, and some metals' were off by as large a share or more. A small shift whose initial- and final-state parts nearly cancel can be off by a larger one. A member with unlike atoms of an element gives the sort that its note names. Unless the quantity names an element, that atom can be of another element from one member to the next, as the one that binds comes first. Outside metals each face has its own zero, its vacuum level, so a change of binding energy between faces includes that of their potentials, and spectra wouldn't show it as it stands. Members can differ in their site and coverage, and their own records have the known errors."], "members": [{"member": "bare Mo(110)", "note": "1s of C in Ru(EtCp)(dmpd), bonded to 3 C, and to Mo of the surface; counted from free Ru(EtCp)(dmpd)'s C bonded to 3 C and Ru (the one at 290.21 eV in r²SCAN, 1.43, 1.43, 1.51 and 2.15 Å from its heavy neighbours); its own record has a doubt; its sort is unchecked against measurements", "r²SCAN": -1.5, "RPBE": -1.55, "PBEsol": -1.34}, {"member": "bare Ru(0001)", "note": "1s of C in Ru(EtCp)(dmpd), bonded to 3 C and Ru; counted from free Ru(EtCp)(dmpd)'s C bonded to 3 C and Ru (the mean of 3 such atoms, at 290.18 eV in r²SCAN, which lie from 290.13 to 290.21); its own record has a doubt; its sort is unchecked against measurements", "r²SCAN": -0.34, "RPBE": -0.44, "PBEsol": -0.21}, {"member": "bare W(110)", "note": "1s of C in Ru(EtCp)(dmpd), bonded to 3 C, and to W of the surface; counted from free Ru(EtCp)(dmpd)'s C bonded to 3 C and Ru (the one at 290.21 eV in r²SCAN, 1.43, 1.43, 1.51 and 2.15 Å from its heavy neighbours); its own record has a doubt; its sort is unchecked against measurements", "r²SCAN": -1.2, "RPBE": -1.28, "PBEsol": -1.13}], "agreement": {"margin": 0.1, "all methods": {"on_each_member's_sign": {"agree": 3, "disagree": 0}, "on_each_pair's_order": {"agree": 3, "disagree": 0}}, "RPBE against r²SCAN": {"on_each_member's_sign": {"agree": 3, "disagree": 0}, "on_each_pair's_order": {"agree": 3, "disagree": 0}, "mean_difference": -0.0767, "mean_absolute_difference_as_percent_of_the_mean_size": 7.6, "mean_absolute_difference_in_changes_between_members_as_percent_of_their_mean_size": 4.3}, "PBEsol against r²SCAN": {"on_each_member's_sign": {"agree": 3, "disagree": 0}, "on_each_pair's_order": {"agree": 3, "disagree": 0}, "mean_difference": 0.12, "mean_absolute_difference_as_percent_of_the_mean_size": 11.8, "mean_absolute_difference_in_changes_between_members_as_percent_of_their_mean_size": 7.8}}}, {"quantity": "shift from free Ru(EtCp)(dmpd)'s C bonded to H, 2 C and Ru, in eV", "methods_and_checks": ["Plane-wave PAW DFT in VASP 6.6.1, as the difference of total energies with and without a core hole, corrected on a surface for the hole's periodic images. Each functional takes the same structure, which r²SCAN+rVV10 in our DFT code relaxed, mostly from a learned potential's proposal. Each element's binding energies are tied to one measured line, so the functionals' agreement on their size shows little, and it's their changes between members that test them. The runs have a frozen core, and on our test molecules r²SCAN's 2p shifts of Al, Si, P and S were on average 6 to 7% larger than all-electron PySCF's, by up to 0.6 eV, and some metals' were off by as large a share or more. A small shift whose initial- and final-state parts nearly cancel can be off by a larger one. A member with unlike atoms of an element gives the sort that its note names. Unless the quantity names an element, that atom can be of another element from one member to the next, as the one that binds comes first. Outside metals each face has its own zero, its vacuum level, so a change of binding energy between faces includes that of their potentials, and spectra wouldn't show it as it stands. Members can differ in their site and coverage, and their own records have the known errors."], "members": [{"member": "bare Mo(110)", "note": "1s of C in Ru(EtCp)(dmpd), bonded to H, 2 C and Ru, and to Mo of the surface; counted from free Ru(EtCp)(dmpd)'s C bonded to H, 2 C and Ru (the one at 289.82 eV in r²SCAN, 1.42, 1.43 and 2.20 Å from its heavy neighbours); its own record has a doubt; its sort is unchecked against measurements", "r²SCAN": -0.39, "RPBE": -0.52, "PBEsol": -0.33}, {"member": "bare Ru(0001)", "note": "1s of C in Ru(EtCp)(dmpd), bonded to H and 2 C, and to 2 Ru of the surface; counted from free Ru(EtCp)(dmpd)'s C bonded to H, 2 C and Ru (the one at 289.94 eV in r²SCAN, 1.43, 1.43 and 2.20 Å from its heavy neighbours); its own record has a doubt; its sort is unchecked against measurements. Of its like atoms that share a line, only the one with the hole gives the shift. They differ in the gas, so a step to another member can include a change of atom.", "r²SCAN": -0.2, "RPBE": -0.29, "PBEsol": -0.05}, {"member": "bare W(110)", "note": "1s of C in Ru(EtCp)(dmpd), bonded to H, 2 C and Ru, and to W of the surface; counted from free Ru(EtCp)(dmpd)'s C bonded to H, 2 C and Ru (the one at 289.85 eV in r²SCAN, 1.43, 1.43 and 2.19 Å from its heavy neighbours); its own record has a doubt; its sort is unchecked against measurements", "r²SCAN": -0.12, "RPBE": -0.27, "PBEsol": -0.12}], "agreement": {"margin": 0.1, "all methods": {"on_each_member's_sign": {"agree": 2, "disagree": 0, "too_close_to_tell": 1}, "on_each_pair's_order": {"agree": 2, "disagree": 0, "too_close_to_tell": 1}}, "RPBE against r²SCAN": {"on_each_member's_sign": {"agree": 3, "disagree": 0}, "on_each_pair's_order": {"agree": 2, "disagree": 0, "too_close_to_tell": 1}, "mean_difference": -0.123, "mean_absolute_difference_as_percent_of_the_mean_size": 52.1, "mean_absolute_difference_in_changes_between_members_as_percent_of_their_mean_size": 22.2}, "PBEsol against r²SCAN": {"on_each_member's_sign": {"agree": 2, "disagree": 0, "too_close_to_tell": 1}, "on_each_pair's_order": {"agree": 2, "disagree": 0, "too_close_to_tell": 1}, "mean_difference": 0.07, "mean_absolute_difference_as_percent_of_the_mean_size": 29.6, "mean_absolute_difference_in_changes_between_members_as_percent_of_their_mean_size": 55.6}}}, {"quantity": "shift from free Ru(EtCp)(dmpd)'s C bonded to 3 H and C, in eV", "methods_and_checks": ["Plane-wave PAW DFT in VASP 6.6.1, as the difference of total energies with and without a core hole, corrected on a surface for the hole's periodic images. Each functional takes the same structure, which r²SCAN+rVV10 in our DFT code relaxed, mostly from a learned potential's proposal. Each element's binding energies are tied to one measured line, so the functionals' agreement on their size shows little, and it's their changes between members that test them. The runs have a frozen core, and on our test molecules r²SCAN's 2p shifts of Al, Si, P and S were on average 6 to 7% larger than all-electron PySCF's, by up to 0.6 eV, and some metals' were off by as large a share or more. A small shift whose initial- and final-state parts nearly cancel can be off by a larger one. A member with unlike atoms of an element gives the sort that its note names. Unless the quantity names an element, that atom can be of another element from one member to the next, as the one that binds comes first. Outside metals each face has its own zero, its vacuum level, so a change of binding energy between faces includes that of their potentials, and spectra wouldn't show it as it stands. Members can differ in their site and coverage, and their own records have the known errors."], "members": [{"member": "bare Mo(110)", "note": "1s of C in Ru(EtCp)(dmpd), bonded to 3 H and C; counted from free Ru(EtCp)(dmpd)'s C bonded to 3 H and C (the mean of 3 such atoms, at 290.25 eV in r²SCAN); its own record has a doubt; its sort is unchecked against measurements. With a hole in every cell the work function is under 2 eV, so the species probably draws too many electrons.", "r²SCAN": 0.03, "RPBE": -0.1, "PBEsol": 0.04}, {"member": "bare Ru(0001)", "note": "1s of C in Ru(EtCp)(dmpd), bonded to 3 H and C; counted from free Ru(EtCp)(dmpd)'s C bonded to 3 H and C (the mean of 3 such atoms, at 290.25 eV in r²SCAN); its own record has a doubt; its sort is unchecked against measurements", "r²SCAN": -0.16, "RPBE": -0.29, "PBEsol": -0.11}, {"member": "bare W(110)", "note": "1s of C in Ru(EtCp)(dmpd), bonded to 3 H and C; counted from free Ru(EtCp)(dmpd)'s C bonded to 3 H and C (the mean of 3 such atoms, at 290.25 eV in r²SCAN); its own record has a doubt; its sort is unchecked against measurements", "r²SCAN": -0.33, "RPBE": -0.51, "PBEsol": -0.37}], "agreement": {"margin": 0.1, "all methods": {"on_each_member's_sign": {"agree": 2, "disagree": 0, "too_close_to_tell": 1}, "on_each_pair's_order": {"agree": 3, "disagree": 0}}, "RPBE against r²SCAN": {"on_each_member's_sign": {"agree": 2, "disagree": 0, "too_close_to_tell": 1}, "on_each_pair's_order": {"agree": 3, "disagree": 0}, "mean_difference": -0.147, "mean_absolute_difference_as_percent_of_the_mean_size": 84.6, "mean_absolute_difference_in_changes_between_members_as_percent_of_their_mean_size": 13.9}, "PBEsol against r²SCAN": {"on_each_member's_sign": {"agree": 2, "disagree": 0, "too_close_to_tell": 1}, "on_each_pair's_order": {"agree": 3, "disagree": 0}, "mean_difference": 0.00667, "mean_absolute_difference_as_percent_of_the_mean_size": 19.2, "mean_absolute_difference_in_changes_between_members_as_percent_of_their_mean_size": 25.0}}}, {"quantity": "shift from free Ru(EtCp)(dmpd)'s C bonded to 2 H and 2 C, in eV", "methods_and_checks": ["Plane-wave PAW DFT in VASP 6.6.1, as the difference of total energies with and without a core hole, corrected on a surface for the hole's periodic images. Each functional takes the same structure, which r²SCAN+rVV10 in our DFT code relaxed, mostly from a learned potential's proposal. Each element's binding energies are tied to one measured line, so the functionals' agreement on their size shows little, and it's their changes between members that test them. The runs have a frozen core, and on our test molecules r²SCAN's 2p shifts of Al, Si, P and S were on average 6 to 7% larger than all-electron PySCF's, by up to 0.6 eV, and some metals' were off by as large a share or more. A small shift whose initial- and final-state parts nearly cancel can be off by a larger one. A member with unlike atoms of an element gives the sort that its note names. Unless the quantity names an element, that atom can be of another element from one member to the next, as the one that binds comes first. Outside metals each face has its own zero, its vacuum level, so a change of binding energy between faces includes that of their potentials, and spectra wouldn't show it as it stands. Members can differ in their site and coverage, and their own records have the known errors."], "members": [{"member": "bare Mo(110)", "note": "1s of C in Ru(EtCp)(dmpd), bonded to 2 H and 2 C; counted from free Ru(EtCp)(dmpd)'s C bonded to 2 H and 2 C; its own record has a doubt; its sort is unchecked against measurements", "r²SCAN": -0.67, "RPBE": -0.83, "PBEsol": -0.68}, {"member": "bare Ru(0001)", "note": "1s of C in Ru(EtCp)(dmpd), bonded to 2 H and 2 C; counted from free Ru(EtCp)(dmpd)'s C bonded to 2 H and 2 C; its own record has a doubt; its sort is unchecked against measurements. With a hole in every cell the work function is under 2 eV, so the species probably draws too many electrons.", "r²SCAN": -0.05, "RPBE": -0.19, "PBEsol": -0.01}], "agreement": {"margin": 0.1, "all methods": {"on_each_member's_sign": {"agree": 1, "disagree": 0, "too_close_to_tell": 1}, "on_each_pair's_order": {"agree": 1, "disagree": 0}}, "RPBE against r²SCAN": {"on_each_member's_sign": {"agree": 1, "disagree": 0, "too_close_to_tell": 1}, "on_each_pair's_order": {"agree": 1, "disagree": 0}, "mean_difference": -0.15, "mean_absolute_difference_as_percent_of_the_mean_size": 41.7, "mean_absolute_difference_in_changes_between_members_as_percent_of_their_mean_size": 3.2}, "PBEsol against r²SCAN": {"on_each_member's_sign": {"agree": 1, "disagree": 0, "too_close_to_tell": 1}, "on_each_pair's_order": {"agree": 1, "disagree": 0}, "mean_difference": 0.015, "mean_absolute_difference_as_percent_of_the_mean_size": 6.9, "mean_absolute_difference_in_changes_between_members_as_percent_of_their_mean_size": 8.1}}}, {"quantity": "shift from the substrate's own line, of a surface atom that the species has changed, in eV", "methods_and_checks": ["Plane-wave PAW DFT in VASP 6.6.1, as the difference of total energies with and without a core hole, corrected on a surface for the hole's periodic images. Each functional takes the same structure, which r²SCAN+rVV10 in our DFT code relaxed, mostly from a learned potential's proposal. Each element's binding energies are tied to one measured line, so the functionals' agreement on their size shows little, and it's their changes between members that test them. The runs have a frozen core, and on our test molecules r²SCAN's 2p shifts of Al, Si, P and S were on average 6 to 7% larger than all-electron PySCF's, by up to 0.6 eV, and some metals' were off by as large a share or more. A small shift whose initial- and final-state parts nearly cancel can be off by a larger one. A member with unlike atoms of an element gives the sort that its note names. Unless the quantity names an element, that atom can be of another element from one member to the next, as the one that binds comes first. Outside metals each face has its own zero, its vacuum level, so a change of binding energy between faces includes that of their potentials, and spectra wouldn't show it as it stands. Members can differ in their site and coverage, and their own records have the known errors."], "members": [{"member": "bare Mo(110)", "note": "3d5/2 of surface Mo bonded to 10 Mo, and to C and Ru of the species; its own record has a doubt; its sort is unchecked against measurements", "r²SCAN": -0.1, "RPBE": -0.11, "PBEsol": -0.11}, {"member": "bare Ru(0001)", "note": "3d5/2 of surface Ru bonded to 9 Ru, and to C and Ru of the species; its own record has a doubt; its sort is unchecked against measurements", "r²SCAN": -0.21, "RPBE": -0.19, "PBEsol": -0.18}, {"member": "bare W(110)", "note": "4f7/2 of surface W bonded to 10 W, and to 2 C and Ru of the species; its own record has a doubt; its sort is unchecked against measurements", "r²SCAN": -0.13, "RPBE": -0.11, "PBEsol": -0.1}], "agreement": {"margin": 0.1, "all methods": {"on_each_member's_sign": {"agree": 1, "disagree": 0, "too_close_to_tell": 2}, "on_each_pair's_order": {"agree": 0, "disagree": 0, "too_close_to_tell": 3}}, "RPBE against r²SCAN": {"on_each_member's_sign": {"agree": 2, "disagree": 0, "too_close_to_tell": 1}, "on_each_pair's_order": {"agree": 0, "disagree": 0, "too_close_to_tell": 3}, "mean_difference": 0.01, "mean_absolute_difference_as_percent_of_the_mean_size": 11.4, "mean_absolute_difference_in_changes_between_members_as_percent_of_their_mean_size": null}, "PBEsol against r²SCAN": {"on_each_member's_sign": {"agree": 1, "disagree": 0, "too_close_to_tell": 2}, "on_each_pair's_order": {"agree": 0, "disagree": 0, "too_close_to_tell": 3}, "mean_difference": 0.0167, "mean_absolute_difference_as_percent_of_the_mean_size": 15.9, "mean_absolute_difference_in_changes_between_members_as_percent_of_their_mean_size": null}}}]}